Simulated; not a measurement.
{"film": "amorphous In–Ga–Zn oxide (In:Ga:Zn = 2:1:1)", "defect": "one added H", "method": "Plane-wave PAW DFT in VASP 6.6.1, with the potentials In_d, Ga_d_GW, Zn, O and H, at 450 eV, in a periodic amorphous cell of about 72 metal atoms, made self-consistent at the one k-point (¼, ¼, ¼). Each run begins with a rough one in PBEsol, which in a charged cell gives a BRMIX warning, as it starts from neutral atoms. Every run is a single point at a structure that r²SCAN relaxed in our DFT code, in a cell that a learned potential had quenched. A defect's structure is a minimum from a search about one site. It needn't be the lowest there, nor its charge the stable one. The cell has one defect for about 100 O, and a uniform background cancels any charge. Its O are matched to the perfect film's by the least movement, which also names any vacant site, and a distance from the defect is from the nearest of that site and its H. The O K edge is the absorption of X-rays by one O's 1s electron, in the dipole approximation, as the mean of three polarisations. The cell is made self-consistent, without spin, with a whole 1s electron or half of one taken from that O and from the cell, in the meta-GGA r²SCAN or LAK. With that density held, the empty levels are found at four special k-points. A line's energy is its level, plus the cost in total energy of the whole hole in the same functional, plus one constant for each method, which puts crystalline ZnO's highest peak at 537.6 eV, the median of seven published spectra, which span 1.1 eV. Lines are Gaussians, 1 eV wide at half height, and there are no vibrations or excitations of a second electron. Everything is for 528 to 548 eV. The edge is where the cross-section first reaches 0.25 Mb, the mean energy is weighted by it, and a peak is a maximum that stands out by 3% of the highest. An initial-state shift is the depth of r²SCAN's 1s level with no hole, less the mean in the perfect cell. For that, the levels of the half of the atoms that lie furthest from the defect are aligned with the perfect cell's. The O is the hydroxyl's, or at a vacancy the one within 4 Å whose level the vacancy changes most, up or down. It's compared with the O at the same site of the perfect film. A film's spectrum would be the mean over all its O. The initial-state shifts aren't corrected for the charged defect's periodic images or background. In, Ga and Zn count as bonded to O within 2.65, 2.35 and 2.5 Å, and to H within 2.45, 2.2 and 2.25, and H to O within 1.3.", "film's_making": "The film is modelled by 8 cubic, periodic and stoichiometric cells of 171 atoms, with no surface and no hydrogen of their own. A learned potential cooled each from a melt, at 10 K/ps from 1,900 to 700 K, at no pressure. r²SCAN relaxed the cells to zero pressure, though a cube keeps a shear stress of about 1 GPa, and aged them: it put a vacancy (neutral, and +2) or a proton at each O, or a hydride beside each metal atom, relaxed, undid that and relaxed again, and kept any form that was over 0.04 eV lower with no O–O or metal–metal bond. A wider search can still find lower ones. A sputtered or ALD film isn't made so, and its structure may differ.", "known_errors": "At three sites in r²SCAN with a whole hole, a 3×3×3 mesh in place of the four k-points changed the cross-section by 1% on average, and moved the edge and peaks by at most 0.1 eV, though a faint peak can come or go. No larger cell was tried, and no second code has repeated a spectrum.", "lab_check": "Six measured peaks of crystalline β-Ga₂O₃, In₂O₃ and Mg(OH)₂ were compared with our nearest ones. On the scale that we had fixed beforehand, from the highest peaks of ZnO and MgO, r²SCAN's with a whole hole were 1.0 eV off on average, or 30% of the peaks' spacing, which misses our bar of 15%. That matched different peaks of MgO, so after seeing the spectra we set the scale here on ZnO alone. On it the miss is 0.5 eV (15%) with a whole hole in either functional, which is no fresh test. Half a hole does as well on the oxides, but gives no separate first peak in the hydroxide. The heights weren't checked, and we found no measured spectrum of a film like these or of a defect.", "series": "O K edges: added H atoms in amorphous In–Ga–Zn oxide (In:Ga:Zn = 2:1:1)", "cell": {"name": "cell 3, site 115", "atoms_with_no_defect": "In36 Ga18 Zn18 O99", "side_Å": 13.0, "film's_density_g/cm³": 6.1}, "charge": "+1", "hydrogen_is": "a hydroxyl", "atoms_within_4_Å_of_the_defect_or_described_below,_by_their_numbers_in_this_cell,_xyz_in_Å": "H 171: 0.00 0.00 0.00; O 75: 0.07 -0.92 0.43; O 103: -0.01 1.31 -0.79; Zn 66: 0.13 -0.32 2.38; O 111: -2.39 -0.24 -0.53; Ga 37: -1.48 -1.85 -0.79; In 10: 0.90 0.27 -2.40; In 7: 2.09 -1.61 0.34; O 137: 2.47 0.73 0.69; In 0: 1.18 2.43 0.51; O 147: -0.53 -1.49 -2.41; In 3: -1.95 1.61 -1.72; O 89: -1.54 0.85 2.54; O 145: 2.60 -0.78 -1.63; In 13: -3.05 0.69 1.19; O 136: 1.22 1.09 3.10; O 163: -1.08 -3.36 0.23; O 115: -2.66 2.52 0.09; O 119: -0.64 1.22 -3.51; O 76: -0.63 -1.91 3.25; O 83: 2.09 -1.91 2.64; Zn 63: -1.66 -2.94 2.02; O 92: -0.05 3.66 1.62", "O": "atom 75", "is": "a hydroxyl's O", "neighbours_(and_how_many_O_each_metal_has)": "Zn at 2.04 Å (4 O), In at 2.14 Å (6 O), Ga at 2.18 Å (5 O); H at 1.022 Å", "from_the_defect_Å": 1.02, "in_the_perfect_film": "Zn at 1.90 Å (4 O), Ga at 1.97 Å (5 O), In at 2.05 Å (6 O)", "moved_from_there_Å": 0.13, "initial-state_shift_in_r²SCAN_eV": 0.82, "of_which_the_change_from_the_perfect_film_eV": 1.21, "absorption_in_the_perfect_film": {"cross-section_in_Mb_at_every_0.5_eV_from_528_eV": {"r²SCAN, whole hole": "0.00 0.00 0.00 0.00 0.01 0.04 0.10 0.25 0.45 0.65 0.81 0.90 0.91 0.88 0.76 0.60 0.54 0.57 0.58 0.63 0.65 0.59 0.58 0.61 0.58 0.56 0.59 0.60 0.54 0.45 0.40 0.40 0.41 0.41 0.40 0.38 0.37 0.36 0.36 0.36 0.39", "r²SCAN, half a hole": "0.00 0.00 0.00 0.01 0.03 0.07 0.15 0.26 0.40 0.60 0.82 0.90 0.90 0.96 0.93 0.77 0.68 0.67 0.71 0.73 0.70 0.67 0.69 0.71 0.71 0.73 0.78 0.77 0.66 0.53 0.47 0.47 0.50 0.50 0.46 0.43 0.41 0.40 0.40 0.42 0.45", "LAK, whole hole": "0.00 0.00 0.00 0.00 0.01 0.05 0.12 0.27 0.46 0.64 0.79 0.90 0.90 0.84 0.70 0.57 0.53 0.57 0.57 0.62 0.62 0.56 0.54 0.57 0.56 0.54 0.56 0.57 0.53 0.45 0.41 0.41 0.40 0.40 0.39 0.36 0.35 0.34 0.35 0.36 0.39"}, "peaks_in_eV_(and_Mb)": {"r²SCAN, whole hole": "533.8 (0.92), 537.8 (0.65), 539.6 (0.61), 541.3 (0.60)", "r²SCAN, half a hole": "534.6 (0.97), 537.4 (0.73), 541.2 (0.79), 544.2 (0.51)", "LAK, whole hole": "533.7 (0.91), 537.8 (0.63), 539.6 (0.57), 541.4 (0.57)"}, "edge_eV": {"r²SCAN, whole hole": 531.51, "r²SCAN, half a hole": 531.46, "LAK, whole hole": 531.45}, "mean_energy_eV": {"r²SCAN, whole hole": 538.63, "r²SCAN, half a hole": 538.81, "LAK, whole hole": 538.61}}, "absorption_with_the_defect": {"cross-section_in_Mb_at_every_0.5_eV_from_528_eV": {"r²SCAN, whole hole": "0.00 0.00 0.00 0.00 0.00 0.00 0.00 0.01 0.03 0.07 0.17 0.36 0.55 0.68 0.73 0.80 0.81 0.67 0.63 0.78 0.90 0.89 0.93 1.08 1.35 1.51 1.27 0.90 0.63 0.47 0.40 0.38 0.35 0.31 0.28 0.29 0.30 0.29 0.28 0.28 0.30", "r²SCAN, half a hole": "0.00 0.00 0.00 0.00 0.00 0.00 0.01 0.02 0.05 0.10 0.20 0.34 0.53 0.69 0.71 0.72 0.77 0.71 0.64 0.72 0.77 0.77 0.72 0.71 0.88 1.24 1.60 1.78 1.52 1.04 0.75 0.60 0.49 0.42 0.39 0.38 0.36 0.33 0.33 0.35 0.37", "LAK, whole hole": "0.00 0.00 0.00 0.00 0.00 0.00 0.00 0.01 0.02 0.06 0.16 0.33 0.52 0.64 0.71 0.80 0.81 0.67 0.60 0.75 0.91 0.90 0.93 1.07 1.30 1.44 1.22 0.89 0.64 0.47 0.40 0.38 0.36 0.32 0.29 0.29 0.30 0.29 0.27 0.27 0.29"}, "peaks_in_eV_(and_Mb)": {"r²SCAN, whole hole": "535.8 (0.83), 540.4 (1.51)", "r²SCAN, half a hole": "536.0 (0.77), 538.2 (0.77), 541.5 (1.78)", "LAK, whole hole": "535.8 (0.83), 540.4 (1.44)"}, "edge_eV": {"r²SCAN, whole hole": 533.23, "r²SCAN, half a hole": 533.21, "LAK, whole hole": 533.28}, "mean_energy_eV": {"r²SCAN, whole hole": 539.51, "r²SCAN, half a hole": 540.09, "LAK, whole hole": 539.54}}, "change_from_the_perfect_film_eV": {"edge": {"r²SCAN, whole hole": 1.72, "r²SCAN, half a hole": 1.75, "LAK, whole hole": 1.83}, "mean energy": {"r²SCAN, whole hole": 0.88, "r²SCAN, half a hole": 1.27, "LAK, whole hole": 0.94}}, "run_times": ["r²SCAN ground state, with core levels and field gradients, in VASP, 2 runs (171 to 172 atoms): 623 to 889 s each on 16 vCPUs (Intel Xeon).", "r²SCAN single point with a core hole, and its absorption at that density, in VASP, 2 runs (171 to 172 atoms): 2,166 to 2,298 s each on 16 vCPUs (AMD EPYC, Intel Xeon).", "r²SCAN single point with half a core hole, and its absorption at that density, in VASP, 2 runs (171 to 172 atoms): 1,986 to 3,043 s each on 16 vCPUs (AMD EPYC, Intel Xeon).", "LAK single point with a core hole, and its absorption at that density, in VASP, 2 runs (171 to 172 atoms): 2,205 to 2,884 s each on 16 vCPUs (AMD EPYC).", "LAK ground state, with core levels and field gradients, in VASP, 2 runs (171 to 172 atoms): 604 to 622 s each on 16 vCPUs (AMD EPYC)."]}